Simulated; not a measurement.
{"formula": "Na2ThSnTe4", "space_group": "P2/m", "property": "orbital make-up of the electronic states", "method": {"name": "r²SCAN+rVV10, with Löwdin's projections of the states", "program": "our DFT code", "known_error": "In our tests on 61 crystals, our DFT code and VASP agreed within 0.05 eV on a centre and 1 point on a share nine times in ten, but another choice of orbitals often changes a share by 10 to 60% of itself, and typically moves a centre by 0.1 eV, or by 0.3 for an early metal's d and 0.7 for a metal's p."}, "notes": ["Our DFT code projects the states on free atoms' orbitals, made orthogonal by Löwdin's method, and our own script averages over energy, so counts and shares are approximate.", "A shell's centre is the mean energy of the middle 80% of its filled states, over all its element's atoms, and its marks are the means around their 10% and 90% points. Its count includes its share of the bonds, so a formally empty shell has one too.", "Energies are from the valence-band top, and states are counted down to −12 eV, or −17 for Th 6d, Sn 5s, Sn 5p, Te 5s and Te 5p. A shell may have gaps between its marks, so its centre is a mean and needn't be a level. Weight in a distant band can pull a mark far out, and the centre too.", "The shares of the highest filled and the lowest empty state are means over any states that are degenerate with them. Those within 0.3 eV can differ, since a flatter band nearby can outweigh that state.", "In reality the 5f states of Th are much changed by spin–orbit coupling and by correlation, which are left out, so their figures are only a rough guide.", "The rest of the states lies in shells that aren't named, such as most elements' outer s, or in no orbital, as between the atoms. Most metals' empty p shells aren't projected on, so their neighbours' counts and shares take in part of that weight.", "The d shell of Th is wide enough to take in part of the neighbours' states, so its weight in the filled states can be too high.", "The f shell of Th is empty in the free atom, so its count is mixed in from other states, and its weight in the filled states depends much on the projection.", "r²SCAN puts the empty f levels of Th too low, so their share of the lowest empty states can be too high.", "These states are calculated without spin–orbit coupling, which would split Sn 5p, Te 5p, Th 5f and Th 6d.", "The remaining notes are on the crystal's structure and ground state.", "Without spin–orbit coupling, a narrow gap in r²SCAN+rVV10 of a compound of Sb, Te, Hg or Tl can be too wide as well as too narrow."], "structure": {"cell": {"a": 7.737, "b": 4.533, "c": 7.918, "beta": 109.13}, "sites": [["Na", "1a", 0, 0, 0], ["Na", "1f", 0, 0.5, 0.5], ["Th", "1e", 0.5, 0.5, 0], ["Sn", "1g", 0.5, 0, 0.5], ["Te", "2m", 0.2604, 0, 0.7558], ["Te", "2n", 0.2614, 0.5, 0.2478]], "relaxed_in": "r²SCAN+rVV10", "starting_structure": "a calculated one from the Alexandria database"}, "values": {"filled_shells": {"Th 6d": {"electrons_per_atom": 2.4, "centre_eV": null, "lower_mark_eV": null, "upper_mark_eV": -1.1}, "Th 5f": {"electrons_per_atom": 0.6, "centre_eV": -1.56, "lower_mark_eV": -4.1, "upper_mark_eV": -0.6}, "Sn 5s": {"electrons_per_atom": 1.9, "centre_eV": -5.52, "lower_mark_eV": -8.7, "upper_mark_eV": -0.4}, "Sn 5p": {"electrons_per_atom": 1.8, "centre_eV": null, "lower_mark_eV": null, "upper_mark_eV": -1.7}, "Te 5s": {"electrons_per_atom": 1.7, "centre_eV": -10.7, "lower_mark_eV": -11.2, "upper_mark_eV": -9.1}, "Te 5p": {"electrons_per_atom": 4.6, "centre_eV": -2.19, "lower_mark_eV": -3.7, "upper_mark_eV": -1.0}}, "shares_within_0.3_eV_of_the_valence_band_top_percent": {"Te 5p": 61, "Sn 5s": 22, "Th 6d": 9, "Th 5f": 4, "Sn 5p": 1, "the rest": 3}, "shares_within_0.3_eV_of_the_conduction_band_bottom_percent": {"Th 6d": 74, "Te 5p": 8, "Th 5f": 7, "Te 5s": 1, "the rest": 10}, "shares_of_the_highest_filled_state_percent": {"Te 5p": 63, "Sn 5s": 24, "Th 6d": 5, "Th 5f": 5, "the rest": 3}, "shares_of_the_lowest_empty_state_percent": {"Th 6d": 81, "Te 5p": 7, "the rest": 12}}, "ground_state": {"method": "r²SCAN+rVV10", "program": "our DFT code", "energy_above_hull_meV_per_atom": 18, "magnetic_order": "none"}, "notes_on_the_results": {"notes": ["Part of Th 6d lies far down, among the s bands, which pull its lower mark down to −9.7 eV, and can pull its centre too, which comes out at −3.19 eV, so neither is given as a value.", "Part of Sn 5p lies far down, among the s bands, which pull its lower mark down to −10.2 eV, and can pull its centre too, which comes out at −3.65 eV, so neither is given as a value."]}, "run_times": {"this_property": ["Our DFT code, r²SCAN+rVV10 single point with density of states (8 atoms, 112 k-points, 768-point k-mesh for the density of states): 34 s on 16 vCPUs (Intel Xeon)."]}}